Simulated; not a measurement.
{"formula": "C17H15ClO3S", "space_group": "P-1", "property": "spin–orbit splittings at the band edges", "method": {"name": "r²SCAN with spin–orbit coupling", "program": "dft", "known_error": "In our tests on 11 semiconductors with no atom heavier than tellurium, r²SCAN's split-off energies were typically 5% under the measured ones (in Carrier and Wei, arXiv:cond-mat/0403409), while its gaps are usually too narrow, and its spin splittings have had only one test against measurement (Sakano et al., arXiv:1205.3005)."}, "notes": ["The bands, and so the gap, were made self-consistent with spin–orbit coupling, with no atom moved.", "The crystal has an inversion, which with time reversal keeps every level twofold, so no band's spins are split.", "Coordinates of k are in the reciprocal axes of the conventional cell.", "The remaining notes are on the crystal's structure and ground state.", "In a crystal of molecules, the gap in r²SCAN+rVV10 was typically 35 to 45% narrower than by G₀W₀ in our tests."], "values": {"r²SCAN_gap_without_the_coupling_eV": 3.5, "r²SCAN_gap_with_the_coupling_eV": 3.5, "valence_top_at": "near k = (0.17, 0.08, 0.42)", "conduction_bottom_at": "near k = (0.22, 0.42, −0.16)", "valence_spin_splitting_meV": 0, "valence_spin_splitting_coefficient_α_eV_Å": 0, "conduction_spin_splitting_meV": 0, "conduction_spin_splitting_coefficient_α_eV_Å": 0}, "structure": {"cell": {"a": 8.025, "b": 9.449, "c": 9.973, "alpha": 77.75, "beta": 77.6, "gamma": 78.43}, "sites": [["C", "2i", 0.0285, 0.2857, 0.397], ["C", "2i", 0.0798, 0.5702, 0.6328], ["C", "2i", 0.0983, 0.1752, 0.3223], ["C", "2i", 0.1745, 0.1136, 0.534], ["C", "2i", 0.1944, 0.0606, 0.4099], ["C", "2i", 0.2284, 0.108, 0.7748], ["C", "2i", 0.2478, 0.041, 0.6485], ["C", "2i", 0.2469, 0.3847, 0.9651], ["C", "2i", 0.2681, 0.2477, 0.0499], ["C", "2i", 0.2869, 0.5838, 0.2023], ["C", "2i", 0.2932, 0.9231, 0.3969], ["C", "2i", 0.3462, 0.9038, 0.6338], ["C", "2i", 0.3674, 0.8489, 0.5108], ["C", "2i", 0.391, 0.4398, 0.8835], ["C", "2i", 0.4247, 0.7772, 0.0258], ["C", "2i", 0.4324, 0.166, 0.0552], ["C", "2i", 0.4434, 0.6404, 0.1135], ["H", "2i", 0.0123, 0.4821, 0.6289], ["H", "2i", 0.1106, 0.1885, 0.7864], ["H", "2i", 0.1147, 0.5542, 0.7349], ["H", "2i", 0.1189, 0.4477, 0.9625], ["H", "2i", 0.1983, 0.5626, 0.5548], ["H", "2i", 0.1798, 0.6101, 0.145], ["H", "2i", 0.222, 0.0252, 0.8692], ["H", "2i", 0.2444, 0.6359, 0.2949], ["H", "2i", 0.3378, 0.1643, 0.7667], ["H", "2i", 0.3111, 0.877, 0.3033], ["H", "2i", 0.2962, 0.8395, 0.0228], ["H", "2i", 0.313, 0.4654, 0.2376], ["H", "2i", 0.3741, 0.5472, 0.818], ["H", "2i", 0.4072, 0.839, 0.719], ["H", "2i", 0.448, 0.0588, 0.1209], ["O", "2i", 0.0669, 0.7281, 0.8866], ["O", "2i", 0.073, 0.2496, 0.5257], ["O", "2i", 0.1103, 0.0211, 0.1384], ["S", "2i", 0.0857, 0.1738, 0.1505], ["Cl", "2i", 0.4967, 0.6781, 0.4997]], "relaxed_in": "r²SCAN+rVV10", "starting_structure": "a measured one from the Crystallography Open Database"}, "ground_state": {"method": "r²SCAN+rVV10", "program": "dft", "energy_above_hull_meV_per_atom": 207, "magnetic_order": "none"}, "notes_on_the_results": {"notes": ["Without the coupling, neither edge is a threefold level that lies clear of the other bands, so no split-off energy is given.", "The remaining notes are on the crystal's structure and ground state.", "Its volume ends 5% smaller than in the measured structure from which it began. The calculation leaves out thermal and zero-point expansion."]}, "run_times": {"this_property": ["r²SCAN single point, 2 runs (74 atoms): 19 s (18 k-points) and 70 s (60 k-points) on 16 vCPUs (Intel Xeon).", "r²SCAN single point with band energies, 3 runs (74 atoms, 18 k-points): from 38 s (bands at 45 k-points) to 59 s (bands at 61 k-points) on 16 vCPUs (Intel Xeon), summing to 2.4 min.", "r²SCAN+SOC single point with band energies (74 atoms, 18 k-points, with a search for the band edges over many further k-points): 84 s on 16 vCPUs (Intel Xeon).", "Together these used 85 vCPU-minutes."]}}